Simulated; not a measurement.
{"what": "the Si 2p XPS line at a defect", "defect": "interstitial H", "place": "6.5 Å into the Si from interface 1, the upper (001) face of Si under SiO₂", "stack": "ZrO₂/SiO₂ on Si(001)", "series": ["XPS lines: interstitial H beside site 52 in a stack of HfO₂/SiO₂ on Si(001), and in stacks of the same bonding, by the high-κ layer's share of Zr"], "model": "The clean cell has 289 atoms and is 10.9 × 10.9 Å in the plane. It repeats 16 Å of Si, 6 Å of amorphous SiO₂, 10 Å of amorphous ZrO₂ and 6 Å of amorphous SiO₂, with no vacuum. The cell is a periodic stack of 16 Å of Si(001), at its own r²SCAN lattice in the plane, and 10 Å of amorphous ZrO₂, of about 5.5 g/cm³, with 6 Å of amorphous SiO₂ between them on each side. The channel's two faces have 24 Si–O and 4 Si–H bonds, and 2 Si–Si between their own atoms. The film has just enough oxygen to close every shell. The learned potentials NEP89 and PET-MAD melted the film and cooled it over about 160 ps, with restraints that kept the faces' chosen bonds, the layers and a small dipole, and kept it from crystallising. It was chosen from several such quenches for a clean gap and a weak field in the channel, in r²SCAN, as HfO₂/SiO₂ on Si(001), whose elements were then changed. r²SCAN made and undid 12 defects in it, to let it settle, and relaxed its atoms and its period. A real interface has many local structures, and this is only one model.", "method": "XPS binding energies by ΔSCF in VASP 6.6.1, with plane waves to 420 eV and PAW potentials, in the screened hybrid HSE06, the meta-GGA r²SCAN and the GGA PBEsol, each self-consistent. A binding energy is the total energy with one core electron taken from one atom, less the ground state's, with the atoms held. The valence electrons relax about the hole. The hole is spherical and has no spin, and the other core electrons are frozen, so there are no multiplets, spin–orbit splittings, satellites or widths. The structures were relaxed beforehand in our DFT code's HSE06. The runs have the one k-point (¼, ¼, ¼). The electron leaves the cell, and the hole's periodic images are removed by this study's own solution of Komsa and Pasquarello's model, with the layers' calculated optical permittivities. That leaves a lone hole at its nearest interface, with the thick layer on each side going on for ever, and with any layer of under 8.5 Å between them as it is. No layer has free carriers. The defect has the lowest form that a search found near its site, from starts that were built by rule or proposed by learned potentials. It's named as it was built, and its bonds show what it became. Only a few of the added and near atoms have a hole. Most near ones were picked for a bond to an added atom or for the largest change of their potential in our DFT code, so they aren't typical. Each charge has the spin that a search for lower electronic states found in our DFT code, and keeps it with the hole. Of the charges that stayed at the defect, those given are up to three that HSE06 has lowest as the Fermi level crosses the gap of Si, with the one at its top, and the neutral one of a bare O vacancy. None under −4 was tried, and those over +4 only for some impurities and added protons. The defect's own images are removed by that model too, with static permittivities, and its cell is lined up with the clean stack at the far atoms. The PAW files are H, O, Si_GW and Zr_sv. VASP's warning from BRMIX comes once, as a charged cell's run starts from neutral atoms' densities, and is harmless there. Where mixing didn't settle, a run went on by direct minimisation, and any error from FEXCP is that first try's.", "known_errors": "Against measurements, this study's HSE06 values (r²SCAN's at metals) were off on average by 0.32 eV (28.4%) in 55 shifts of atoms at interfaces or defects (with the right sign in 50 of the 51 of 0.3 eV or more), 0.33 eV (12.1%) in 16 shifts between layers (with the right sign in 16 of the 16 of 0.3 eV or more) and 0.42 eV (42% of a typical shift of 1 eV) in 38 lines counted from another element's or from a metal's Fermi level. Our marks are 25% with nine right signs in ten for each of the first two groups, and 0.5 eV for the third. By those, the first misses. Without GeO₂'s values, whose miss led us to change Ge's PAW file, the first group was 0.29 eV (26.6%) off, and the first misses. 49 more measured values have no calculated one. A measured peak's assignment to a bonding is itself often inferred, and some were measured on another shell, as Ga's and Ge's 3d. Of the shifts in the first two groups, Si's 36 were 0.20 eV (10.8%) off. As a test of the frozen core, HSE06's shifts between gas molecules were set against all-electron ΔSCF in PySCF: Si 2p was, on average over 5 shifts, 0.26 eV (12%) too large. In r²SCAN, a cell of twice the area moved six shifts in three clean stacks by up to 0.04 eV (4% of a shift of 1 eV), and a 4 × 4 mesh of k-points by up to 0.01. A shift between two layers includes this model's interface dipole. Its error can only be judged from the band offsets, which have the functional's own error too. In our DFT code's HSE06 its barrier for holes from Si into amorphous SiO₂, as a mean over its interfaces, is 0.61 eV (14%) under the median of 4 laboratories' measurements. Over this study's defects the size checks average 0.02, 0.03 and 0.07 eV at charges 0, ±1 and ±2 (about 9, 3 and 6% of the initial-state changes), though far-reaching forms have none. At ±3 and ±4, where few have one, the correction for the defect's images averages 0.4 eV (25%). No higher charge has one, so those are the least sure. ", "notes": ["No value is given where the hole pulls an empty level under the filled ones, and draws electrons into it, which sudden photoemission need not do. That is so in r²SCAN and PBEsol for Si52 in charge +1 and Si47 in charge +1."], "conventions": "A shift is positive where the binding energy is higher, and counts from a layer's mean line in the clean stack: Si 2p from that of the Si. A mean line is that of the layer's regular inner atoms, with their mean initial state and the mean screening of up to three of them. A shift's initial-state part is that of the core's Kohn–Sham level in the ground state, and its final-state part is the rest, which comes from how the hole is screened. Each binding energy is calculated as a difference from the same line in a gas, and put on an absolute scale by the measured Si 2p at 107.3 eV in SiH₄ (as given in Ozaki, arXiv:1607.05544, 2016). A shift uses no measured value. The valence edge of Si is its bulk's, at the layer's middle in the clean stack, in each functional's own bands, and a crystal's includes spin–orbit coupling. Its distance from this cell's last filled level is our DFT code's, with r²SCAN's for PBEsol. A measurement from the Fermi level is higher by that level's height over the edge. An IAO charge is an atom's charge in our DFT code's intrinsic atomic orbitals, in HSE06, without the hole. Atoms keep their numbers in the clean stack. A depth counts from the plane that divides two layers, which an interface's own atoms can lie on either side of. Interface 1 is the upper (001) face of Si under SiO₂. Interface 2 is the first interface of SiO₂ with ZrO₂. Interface 3 is the second interface of SiO₂ with ZrO₂. Interface 4 is the lower (001) face of Si under SiO₂. Added atoms follow the last. A change is an atom's binding energy with the defect, less its own in the clean stack. Places in Å count from the defect's centre, with z across the layers. A size check is what a cell of twice the area, relaxed again, would add to a line's initial-state part, going by the potential at that atom in our DFT code's HSE06. The values don't include it.", "mean_lines_of_the_clean_stack": [{"line": "Si 2p", "layer": "Si", "inner_atoms": 64, "of_which_a_hole_counts_in_the_mean": 1, "shift_eV": "the zero", "Si 2p binding energy from the valence edge of Si, eV": {"HSE06": 99.13, "r²SCAN": 99.28, "PBEsol": 99.59}, "standard_deviation_of_their_initial_state_shifts_in_PBEsol_eV": 0.07, "slope_of_the_layer's_initial_state_shifts_along_z_in_PBEsol_eV_per_nm": 0.03, "part of the line that is screening by the other layers, in the continuum model, eV": 0.02}, {"line": "Si 2p", "layer": "amorphous SiO₂ between interfaces 1 and 2", "inner_atoms": 9, "of_which_a_hole_counts_in_the_mean": 3, "shift_eV": {"HSE06": 3.71, "r²SCAN": 3.8, "PBEsol": 3.41}, "Si 2p binding energy from the valence edge of Si, eV": {"HSE06": 102.83, "r²SCAN": 103.08, "PBEsol": 103.0}, "standard_deviation_of_their_initial_state_shifts_in_PBEsol_eV": 0.22, "slope_of_the_layer's_initial_state_shifts_along_z_in_PBEsol_eV_per_nm": -0.4, "part of the line that is screening by the other layers, in the continuum model, eV": -0.54}, {"line": "Si 2p", "layer": "amorphous SiO₂ between interfaces 3 and 4", "inner_atoms": 8, "of_which_a_hole_counts_in_the_mean": 3, "shift_eV": {"HSE06": 3.9, "r²SCAN": 3.99, "PBEsol": 3.58}, "Si 2p binding energy from the valence edge of Si, eV": {"HSE06": 103.03, "r²SCAN": 103.27, "PBEsol": 103.17}, "standard_deviation_of_their_initial_state_shifts_in_PBEsol_eV": 0.51, "slope_of_the_layer's_initial_state_shifts_along_z_in_PBEsol_eV_per_nm": -0.11, "part of the line that is screening by the other layers, in the continuum model, eV": -0.56}], "the_same_atoms_in_the_clean_stack": [{"atom": "Si52", "place": "7.2 Å into the Si from interface 1", "bonds_angstrom": {"Si44": 2.355, "Si60": 2.356, "Si63": 2.359, "Si47": 2.37}, "iao_charge": 0.0, "Si 2p shift, eV": {"HSE06": 0.01, "r²SCAN": 0.01, "PBEsol": 0.01}, "parts_of_PBEsol's_shift_eV": {"initial_state": 0.01, "final_state": 0.0}}, {"atom": "Si47", "place": "7.2 Å into the Si from interface 4", "bonds_angstrom": {"Si39": 2.358, "Si55": 2.361, "Si36": 2.368, "Si52": 2.37}, "iao_charge": 0.0, "Si 2p shift, eV": {"HSE06": 0.03, "r²SCAN": 0.03, "PBEsol": 0.03}, "parts_of_PBEsol's_shift_eV": {"initial_state": 0.04, "final_state": -0.01}}], "with_the_defect": [{"charge": "+1", "net_spin_moment_mu_B": 0, "Fermi levels at which our DFT code's HSE06 has it lowest of the charges that stayed at the defect, in eV over the valence edge of Si where that layer comes nearest, in a gap of 1.13 eV": [0.0, 0.79], "place": "7.8 Å into the Si from interface 4", "new_bonds_angstrom": {"Si47–H290": 1.6, "Si52–H290": 1.6}, "broken_bonds_angstrom": {"Si47–Si52": 3.18}, "atoms_with_a_hole": [{"atom": "Si52", "which": "bonded to the added H", "place": "7.0 Å into the Si from interface 1", "bonds_angstrom": {"H290": 1.596, "Si44": 2.331, "Si60": 2.335, "Si63": 2.341}, "iao_charge": 0.22, "Si 2p shift, eV": {"HSE06": 1.05}, "change_eV": {"HSE06": 1.04}, "size_check_eV": 0.02}, {"atom": "Si47", "which": "bonded to the added H", "place": "6.9 Å into the Si from interface 4", "bonds_angstrom": {"H290": 1.599, "Si55": 2.333, "Si39": 2.342, "Si36": 2.347}, "iao_charge": 0.22, "Si 2p shift, eV": {"HSE06": 1.07}, "change_eV": {"HSE06": 1.04}, "size_check_eV": 0.02}], "near_atoms_angstrom": {"H290": [0.0, 0.0, 0.0], "Si52": [-0.99, -0.82, 0.95], "Si47": [0.86, 1.04, -0.86], "Si39": [2.09, -0.56, -2.05], "Si63": [0.62, -2.02, 2.16], "Si44": [-2.2, -1.98, -0.67], "Si55": [2.04, 2.21, 0.77], "Si36": [-0.78, 2.21, -2.08], "Si60": [-2.15, 0.82, 2.15], "Si31": [0.6, -1.91, -3.25], "Si53": [1.95, -3.31, 0.72], "Si48": [3.36, -1.94, -0.61], "Si34": [-0.78, -3.31, -1.98], "Si71": [1.93, -0.57, 3.47], "Si64": [3.33, 0.77, 2.12], "Si35": [-3.48, -0.53, -2.0], "Si28": [-2.12, 0.79, -3.41]}, "PBEsol's initial-state changes of the near atoms' lines, with no hole, eV": {"Si52 2p": 0.83, "Si47 2p": 0.84, "Si39 2p": 0.3, "Si63 2p": 0.3, "Si44 2p": 0.3, "Si55 2p": 0.31, "Si36 2p": 0.31, "Si60 2p": 0.31, "Si31 2p": 0.26, "Si53 2p": 0.24, "Si48 2p": 0.24, "Si34 2p": 0.25, "Si71 2p": 0.25, "Si64 2p": 0.25, "Si35 2p": 0.24, "Si28 2p": 0.26}}, {"charge": "−1", "net_spin_moment_mu_B": 0, "Fermi levels at which our DFT code's HSE06 has it lowest of the charges that stayed at the defect, in eV over the valence edge of Si where that layer comes nearest, in a gap of 1.13 eV": [0.8, 1.13], "place": "7.4 Å into the Si from interface 4", "new_bonds_angstrom": {"Si52–H290": 1.72}, "atoms_with_a_hole": [{"atom": "Si52", "which": "bonded to the added H", "place": "7.4 Å into the Si from interface 1", "bonds_angstrom": {"H290": 1.723, "Si44": 2.333, "Si63": 2.336, "Si47": 2.345, "Si60": 2.527}, "iao_charge": 0.07, "Si 2p shift, eV": {"HSE06": -0.44, "r²SCAN": -0.43, "PBEsol": -0.37}, "parts_of_PBEsol's_shift_eV": {"initial_state": -0.39, "final_state": 0.02}, "change_eV": {"HSE06": -0.45, "r²SCAN": -0.44, "PBEsol": -0.38}, "parts_of_PBEsol's_change_eV": {"initial_state": -0.4, "final_state": 0.02}, "size_check_eV": -0.02}, {"atom": "Si47", "which": "2.7 Å from the defect's centre", "place": "7.1 Å into the Si from interface 4", "bonds_angstrom": {"Si52": 2.345, "Si55": 2.351, "Si39": 2.351, "Si36": 2.355}, "iao_charge": 0.0, "Si 2p shift, eV": {"HSE06": -0.45, "r²SCAN": -0.43, "PBEsol": -0.34}, "parts_of_PBEsol's_shift_eV": {"initial_state": -0.31, "final_state": -0.03}, "change_eV": {"HSE06": -0.48, "r²SCAN": -0.46, "PBEsol": -0.38}, "parts_of_PBEsol's_change_eV": {"initial_state": -0.35, "final_state": -0.03}, "size_check_eV": -0.05}], "near_atoms_angstrom": {"H290": [0.0, 0.0, 0.0], "Si52": [-1.03, 1.02, 0.93], "Si53": [1.45, -1.49, 1.1], "Si39": [1.52, 1.25, -1.58], "Si34": [-1.28, -1.51, -1.58], "Si63": [0.14, -0.18, 2.55], "Si47": [0.15, 2.64, -0.28], "Si44": [-2.66, -0.14, -0.28], "Si31": [0.11, -0.12, -2.84], "Si48": [2.86, -0.14, -0.22], "Si45": [0.1, -2.86, -0.25], "Si60": [-2.49, 2.5, 2.37], "Si71": [1.47, 1.22, 3.87], "Si66": [-1.21, -1.5, 3.92], "Si55": [1.5, 3.96, 1.12], "Si49": [-3.98, -1.48, 1.11], "Si36": [-1.25, 3.97, -1.63]}, "PBEsol's initial-state changes of the near atoms' lines, with no hole, eV": {"Si52 2p": -0.4, "Si53 2p": -0.31, "Si39 2p": -0.27, "Si34 2p": -0.27, "Si63 2p": -0.4, "Si47 2p": -0.35, "Si44 2p": -0.33, "Si31 2p": -0.22, "Si48 2p": -0.22, "Si45 2p": -0.22, "Si60 2p": -0.49, "Si71 2p": -0.22, "Si66 2p": -0.23, "Si55 2p": -0.17, "Si49 2p": -0.17, "Si36 2p": -0.19}}], "agreement_of_the_functionals_on_the_changes": {"margin": 0.1, "all methods": {"on_each_atom's_sign": {"agree": 2, "disagree": 0}, "on_each_pair's_order": {"agree": 0, "disagree": 0, "too_close_to_tell": 1}}, "r²SCAN against HSE06": {"on_each_atom's_sign": {"agree": 2, "disagree": 0}, "on_each_pair's_order": {"agree": 0, "disagree": 0, "too_close_to_tell": 1}, "mean_difference": 0.015, "mean_absolute_difference_as_percent_of_the_mean_size": 3.2, "mean_absolute_difference_in_changes_between_atoms_as_percent_of_their_mean_size": null}, "PBEsol against HSE06": {"on_each_atom's_sign": {"agree": 2, "disagree": 0}, "on_each_pair's_order": {"agree": 0, "disagree": 0, "too_close_to_tell": 1}, "mean_difference": 0.085, "mean_absolute_difference_as_percent_of_the_mean_size": 18.3, "mean_absolute_difference_in_changes_between_atoms_as_percent_of_their_mean_size": null}}, "median minutes for one hole on 32 CPUs, with each functional starting from the last one's orbitals": {"PBEsol": 7.2, "r²SCAN": 10.0, "HSE06": 49.3}, "run_times": ["single points of the ground state in VASP, in PBEsol, then r²SCAN, then HSE06, 3 runs (289 to 290 atoms): 2,953 to 5,117 s each on 32 vCPUs (AMD EPYC).", "single points with a core hole in VASP, in PBEsol, then r²SCAN, then HSE06, 13 runs (289 to 290 atoms): 3,344 to 5,920 s each on 32 vCPUs (AMD EPYC, Intel Xeon)."]}